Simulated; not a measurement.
{"formula": "C26H20Mn2N4O12P2", "space_group": "P-1", "property": "band gap and magnetic moments under pressure", "method": {"name": "r²SCAN+rVV10, from cells of slightly less and more volume with the shape and atoms relaxed, at 0 K", "program": "dft", "known_error": "In our tests of r²SCAN on nine mostly stiff crystals without moments, the gap's dE/d ln V was on average 1.0 eV from the measured one and its dE/dP 7 meV per GPa, though a soft crystal's error per GPa can be many times that, and those tests say nothing of a magnet's slopes."}, "notes": ["Its molecules, chains or layers are only weakly bound to one another, so the modulus, and any slope per GPa, is rough.", "The remaining notes are on the crystal's structure and ground state.", "Without a U, the gap in r²SCAN+rVV10 of a compound with moments on an open d shell can be several times too narrow.", "r²SCAN+rVV10 can choose the wrong magnetic order, or give one to a crystal that really has none."], "values": {"gap_slope_with_pressure_meV_per_GPa": -127, "gap_slope_with_log_volume_eV": 2.06, "least_direct_gap_slope_with_log_volume_eV": 1.94, "log_moment_slope_with_log_volume": -0.01, "hydrostatic_bulk_modulus_GPa": 16.2}, "structure": {"cell": {"a": 7.606, "b": 9.397, "c": 10.616, "alpha": 113.85, "beta": 91.49, "gamma": 102.43}, "sites": [["N", "2i", 0.1005, 0.2005, 0.3079], ["N", "2i", 0.3286, 0.3821, 0.2077], ["H", "2i", 0.0198, 0.3663, 0.6948], ["H", "2i", 0.0787, 1.0096, 0.7188], ["H", "2i", 0.1363, 0.9106, 0.47], ["H", "2i", 0.1464, 0.5303, 0.9395], ["H", "2i", 0.2253, 0.6314, 0.7335], ["H", "2i", 0.2904, 0.8918, 0.2084], ["H", "2i", 0.3843, 0.3028, 0.811], ["H", "2i", 0.4245, 0.7991, 0.6397], ["H", "2i", 0.4355, 0.1725, 0.5622], ["H", "2i", 0.4602, 0.4082, 0.05], ["Mn", "2i", 0.1923, 0.1236, 0.0964], ["C", "2i", 0.0119, 0.889, 0.644], ["C", "2i", 0.041, 0.3212, 0.5864], ["C", "2i", 0.0445, 0.833, 0.5051], ["C", "2i", 0.1567, 0.4207, 0.5377], ["C", "2i", 0.1826, 0.3539, 0.3961], ["C", "2i", 0.2469, 0.5835, 0.625], ["C", "2i", 0.3008, 0.4507, 0.3421], ["C", "2i", 0.3561, 0.6756, 0.5729], ["C", "2i", 0.3853, 0.6121, 0.4306], ["C", "2i", 0.4393, 0.4699, 0.1572], ["C", "2i", 0.4741, 0.3681, 0.7641], ["C", "2i", 0.4847, 0.0162, 0.9349], ["C", "2i", 0.4981, 0.7027, 0.3726], ["P", "2i", 0.0529, 0.7416, 0.0668], ["O", "2i", 0.0266, 0.881, 0.0346], ["O", "2i", 0.1185, 0.3608, 0.9191], ["O", "2i", 0.1601, 0.6462, 0.9508], ["O", "2i", 0.1809, 0.8145, 0.2103], ["O", "2i", 0.3614, 0.0826, 0.9291], ["O", "2i", 0.4106, 0.0287, 0.1559]], "relaxed_in": "r²SCAN+rVV10", "starting_structure": "a measured one from the Crystallography Open Database"}, "ground_state": {"method": "r²SCAN+rVV10", "program": "dft", "energy_above_hull_meV_per_atom": 177, "band_gap_eV": 1.27, "magnetic_order": "antiferromagnetic"}, "notes_on_the_results": {"notes": ["With 2% less and more volume (steps of 0.02 in ln V), and the shape and atoms relaxed, in the same magnetic order, the pressure changes by +0.34 and −0.30 GPa, which is a bulk modulus of 16.2 GPa. Each 1% of volume changes a by 0.55%, b by 0.23% and c by 0.24%, and the angles too.", "The r²SCAN+rVV10 gap changes by −41 meV when squeezed and by +42 meV when stretched, so dE/d ln V is 2.06 eV and dE/dP is −127.3 meV per GPa.", "The least direct gap changes by −38 meV when squeezed and by +40 meV when stretched, so its dE/d ln V is 1.94 eV and its dE/dP is −119.9 meV per GPa.", "The integral of the spin density's size, which is 0.15 μB per atom, changes by +0.02% when squeezed and by −0.01% when stretched, so d ln m/d ln V is −0.01."]}, "run_times": {"this_property": ["r²SCAN+rVV10 relaxation in a fixed cell, 11 runs (66 atoms, 64 k-points, spin-polarised): from 4.7 min (6 steps) to 10 min (10 steps) on 16 vCPUs (AMD EPYC), summing to 82 min.", "r²SCAN+rVV10 single point with band energies, 3 runs (66 atoms, 64 k-points, bands at 64 k-points, spin-polarised): 2.2 to 2.7 min each on 16 vCPUs (AMD EPYC), summing to 7.5 min.", "Together these used 24 vCPU-hours."]}}